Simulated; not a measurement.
{"formula": "Ba3Pd8Ag", "space_group": "R3m", "property": "plasma frequency and Fermi velocity", "method": {"name": "r²SCAN", "program": "The DFT code and BoltzTraP2 26.3.1", "known_error": "In our tests on 28 metals, its plasma frequencies missed the measured ones by 13% in the median and were mostly too high, most of all in the magnets Fe and FeSn, at 1.7 and 2.6 times the measured."}, "notes": ["BoltzTraP2 interpolated the bands from 98 irreducible k-points. The sums over the Fermi surface are at 300 K, without spin–orbit coupling. The plasma frequency is Drude's, unscreened. All electrons are taken to have one mean free path λ, which isn't calculated. Correlations that make electrons heavier are left out."], "values": {"plasma_frequency_eV": 2.47, "rms_fermi_velocity_1e5_m_per_s": 3.09, "resistivity_times_mean_free_path_1e-16_ohm_m2": 26.4, "lowest_plasma_frequency_eV": 2.28, "highest_plasma_frequency_eV": 2.56, "resistivity_times_mean_free_path_along_best_axis_1e-16_ohm_m2": 25.4, "resistivity_times_mean_free_path_along_worst_axis_1e-16_ohm_m2": 28.9}, "structure": {"cell": {"a": 5.603, "c": 27.18}, "sites": [["Ba", "3a", 0, 0, 0], ["Ba", "3a", 0, 0, 0.1285], ["Ba", "3a", 0, 0, 0.5139], ["Pd", "3a", 0, 0, 0.3165], ["Pd", "3a", 0, 0, 0.8169], ["Pd", "9b", 0.1669, 0.8331, 0.3984], ["Pd", "9b", 0.1665, 0.8335, 0.9021], ["Ag", "3a", 0, 0, 0.6404]], "relaxed_in": "r²SCAN", "starting_structure": "a calculated one from the Alexandria database"}, "ground_state": {"method": "r²SCAN", "program": "dft", "energy_above_hull_meV_per_atom": 51, "magnetic_order": "none"}, "notes_on_the_results": {"notes": ["The plasma frequency is 2.56 eV in the ab plane and 2.28 along c, with a root mean square of 2.47. On their own k-mesh, these sums have 0.50 states per eV and atom at the Fermi level.", "The resistivity times λ is 25.4 × 10⁻¹⁶ Ω m² in the ab plane and 28.9 along c, with a harmonic mean of 26.4."]}, "run_times": {"this_property": ["r²SCAN single point with band energies (12 atoms, 196 k-points, bands at 42 k-points): 67 s on 4 vCPUs (Intel Xeon).", "r²SCAN single point with band energies, 2 runs (12 atoms, 196 k-points): 44 s (bands at 98 k-points) and 68 s (bands at 320 k-points) on 16 vCPUs (Intel Xeon).", "BoltzTraP2, band interpolation and Boltzmann transport, 2 runs (12 atoms, 6 bands): 4 s (42 irreducible k-points) and 5 s (98 irreducible k-points) on 4 vCPUs (AMD EPYC).", "Together these used 35 vCPU-minutes."]}}